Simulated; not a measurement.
{"material": "amorphous Zr₀.₈Y₀.₂O₁.₆₃N₀.₁₈ on GaN", "family": "amorphous insulators on GaN and silicon carbide", "design": {"channel": "GaN", "host": "Zr", "guest": "Y", "share": 0.2, "nitrogen": 0.1}, "what": "one periodic stack of amorphous Zr₀.₈Y₀.₂O₁.₆₃N₀.₁₈ and GaN(0001), with two interfaces", "formula": "Ga120Y8Zr32H18N128O73", "method": "Quenched from the melt with the learned potential PET-MAD, and partly relaxed in r²SCAN with the channel's inner planes held. The barriers use this stack's line-up, HSE06 edges for the channel, and dielectric-dependent PBE0 edges for the vibrating glass. The channel is two mirrored halves, whose backs are capped with hydrogen and face each other across a gap.", "check_against_measurements": {"summary": "Barriers for holes were compared with 18 photoemission values from three groups, mostly of simple oxides on GaN. A change of insulator within one group's values was 0.63 eV off, against 1.03 eV for predicting no change, but among the metal oxides alone it was hardly better than predicting no change. Barriers for electrons failed the same check (1.6 eV off, no better than no change), and oxynitrides, the interface's own dipole and the other properties are unchecked.", "properties": {"barrier for holes": {"bar": "missed, with an error in a change of 0.63 eV, where 0.5 was allowed and predicting no change gives 1.03", "least_change_taken_as_resolved": "0.65 eV"}}, "failed": {"barrier for electrons": "an error in a change of 1.63 eV, against a bar of 0.50 and 1.60 for predicting no change"}}, "known_limit": "Against 12 measured cases on GaN and SiC, ten of this method's conduction edges were within about 0.8 eV, as often high as low. MgO's was about 3 eV too low, and that of an oxide of Al and Ti 1.5 eV too high. So a change in the barrier for electrons between insulators was no better than predicting none.", "caveats": ["By our own rule, a cell is partly crystallised if its cations' strongest Bragg peak is over half a perfect crystal's. Glassy ones have 0.15 to 0.4 of it, and some lie between.", "The hybrid's gaps of these glasses can miss those of real films by about 2 eV either way. Silica's is 9.9 eV against a measured 8.9 (Afanas'ev and Stesmans, 2000), and MgO's barriers on GaN are 2.3 eV for holes and 0.1 for electrons, against a measured 1.2 and 2.8 (Supardan and colleagues, 2019)."], "against_photoemission": "This very pair wasn't compared. In the check's ZrO₂ on GaN, the insulator's conduction edge over the channel's valence edge is 0.32 eV below one group's measured value, and the barrier for holes is 0.75 eV above one group's measured value. Nitrogen moves the valence edge, and this design may miss by another amount.", "quench_ps": 13.8, "partly_crystallised": false, "strongest_bragg_peak_of_the_cations": 0.202, "barriers_ev": {"electrons": 0.713, "holes": 0.9}, "r2scan_gap_at_one_k_point_ev": 2.116, "largest_force_left_ev_angstrom": 0.06, "structure_from_learned_potential": {"lattice_angstrom": [[9.567, 5.524, 0.0], [-9.567, 5.524, 0.0], [0.0, 0.0, 47.37]], "sites_fractional": [["Ga", 0.0026, 0.4977, 0.5933], ["Ga", 0.1713, 0.8334, 0.5903], ["Ga", 0.0048, 0.0054, 0.5915], ["Ga", 0.1708, 0.3367, 0.5909], ["Ga", 0.3372, 0.6668, 0.5906], ["Ga", 0.3373, 0.1721, 0.5909], ["Ga", 0.5094, 0.5082, 0.5949], ["Ga", 0.6708, 0.8386, 0.5942], ["Ga", 0.5036, 0.9992, 0.5926], ["Ga", 0.6638, 0.3281, 0.5919], ["Ga", 0.8395, 0.6738, 0.5928], ["Ga", 0.8361, 0.1684, 0.5911], ["N", 0.1674, 0.6641, 0.5784], ["N", 0.3378, 0.0025, 0.579], ["N", 0.1702, 0.1702, 0.5779], ["N", 0.3397, 0.5012, 0.5786], ["N", 0.5024, 0.8348, 0.5783], ["N", 0.5039, 0.34, 0.5783], ["N", 0.6736, 0.6735, 0.5793], ["N", 0.8369, 0.0025, 0.5787], ["N", 0.6683, 0.1652, 0.5782], ["N", 0.8356, 0.501, 0.5807], ["N", 0.0051, 0.8366, 0.5784], ["N", 0.0023, 0.3345, 0.5783], ["Ga", 0.1665, 0.6656, 0.5373], ["Ga", 0.3345, 0.0005, 0.5375], ["Ga", 0.167, 0.1669, 0.5371], ["Ga", 0.335, 0.5, 0.5376], ["Ga", 0.5009, 0.8339, 0.5375], ["Ga", 0.5007, 0.3352, 0.5376], ["Ga", 0.6671, 0.6675, 0.5382], ["Ga", 0.8332, 0.9996, 0.5376], ["Ga", 0.6666, 0.1663, 0.5373], ["Ga", 0.8338, 0.5003, 0.5384], ["Ga", 0.0, 0.8334, 0.5373], ["Ga", 0.0002, 0.3336, 0.5373], ["N", 0.0, 0.5, 0.524], ["N", 0.1667, 0.8333, 0.524], ["N", 0.0, 0.0, 0.524], ["N", 0.1667, 0.3333, 0.524], ["N", 0.3333, 0.6667, 0.524], ["N", 0.3333, 0.1667, 0.524], ["N", 0.5, 0.5, 0.524], ["N", 0.6667, 0.8333, 0.524], ["N", 0.5, 0.0, 0.524], ["N", 0.6667, 0.3333, 0.524], ["N", 0.8333, 0.6667, 0.524], ["N", 0.8333, 0.1667, 0.524], ["Ga", 0.0, 0.5, 0.4827], ["Ga", 0.1667, 0.8333, 0.4827], ["Ga", 0.0, 0.0, 0.4827], ["Ga", 0.1667, 0.3333, 0.4827], ["Ga", 0.3333, 0.6667, 0.4827], ["Ga", 0.3333, 0.1667, 0.4827], ["Ga", 0.5, 0.5, 0.4827], ["Ga", 0.6667, 0.8333, 0.4827], ["Ga", 0.5, 0.0, 0.4827], ["Ga", 0.6667, 0.3333, 0.4827], ["Ga", 0.8333, 0.6667, 0.4827], ["Ga", 0.8333, 0.1667, 0.4827], ["N", 0.1667, 0.6667, 0.4691], ["N", 0.3333, 1.0, 0.4691], ["N", 0.1667, 0.1667, 0.4691], ["N", 0.3333, 0.5, 0.4691], ["N", 0.5, 0.8333, 0.4691], ["N", 0.5, 0.3333, 0.4691], ["N", 0.6667, 0.6667, 0.4691], ["N", 0.8333, 1.0, 0.4691], ["N", 0.6667, 0.1667, 0.4691], ["N", 0.8333, 0.5, 0.4691], ["N", 0.0, 0.8333, 0.4691], ["N", 1.0, 0.3333, 0.4691], ["Ga", 0.1667, 0.6667, 0.4278], ["Ga", 0.3333, 1.0, 0.4278], ["Ga", 0.1667, 0.1667, 0.4278], ["Ga", 0.3333, 0.5, 0.4278], ["Ga", 0.5, 0.8333, 0.4278], ["Ga", 0.5, 0.3333, 0.4278], ["Ga", 0.6667, 0.6667, 0.4278], ["Ga", 0.8333, 1.0, 0.4278], ["Ga", 0.6667, 0.1667, 0.4278], ["Ga", 0.8333, 0.5, 0.4278], ["Ga", 0.0, 0.8333, 0.4278], ["Ga", 1.0, 0.3333, 0.4278], ["N", 0.0, 0.5, 0.4143], ["N", 0.1667, 0.8333, 0.4143], ["N", 0.0, 0.0, 0.4143], ["N", 0.1667, 0.3333, 0.4143], ["N", 0.3333, 0.6667, 0.4143], ["N", 0.3333, 0.1667, 0.4143], ["N", 0.5, 0.5, 0.4143], ["N", 0.6667, 0.8333, 0.4143], ["N", 0.5, 0.0, 0.4143], ["N", 0.6667, 0.3333, 0.4143], ["N", 0.8333, 0.6667, 0.4143], ["N", 0.8333, 0.1667, 0.4143], ["Ga", 0.0, 0.5, 0.373], ["Ga", 0.1667, 0.8333, 0.373], ["Ga", 0.0, 0.0, 0.373], ["Ga", 0.1667, 0.3333, 0.373], ["Ga", 0.3333, 0.6667, 0.373], ["Ga", 0.3333, 0.1667, 0.373], ["Ga", 0.5, 0.5, 0.373], ["Ga", 0.6667, 0.8333, 0.373], ["Ga", 0.5, 0.0, 0.373], ["Ga", 0.6667, 0.3333, 0.373], ["Ga", 0.8333, 0.6667, 0.373], ["Ga", 0.8333, 0.1667, 0.373], ["N", 0.1667, 0.6667, 0.3595], ["N", 0.3333, 1.0, 0.3595], ["N", 0.1667, 0.1667, 0.3595], ["N", 0.3333, 0.5, 0.3595], ["N", 0.5, 0.8333, 0.3595], ["N", 0.5, 0.3333, 0.3595], ["N", 0.6667, 0.6667, 0.3595], ["N", 0.8333, 1.0, 0.3595], ["N", 0.6667, 0.1667, 0.3595], ["N", 0.8333, 0.5, 0.3595], ["N", 0.0, 0.8333, 0.3595], ["N", 1.0, 0.3333, 0.3595], ["H", 0.3333, 1.0, 0.338], ["H", 0.1667, 0.1667, 0.338], ["H", 0.3333, 0.5, 0.338], ["H", 0.5, 0.8333, 0.338], ["H", 0.6667, 0.6667, 0.338], ["H", 0.6667, 0.1667, 0.338], ["H", 0.8333, 0.5, 0.338], ["H", 0.0, 0.8333, 0.338], ["H", 1.0, 0.3333, 0.338], ["Ga", 0.9994, 0.5, 0.0079], ["Ga", 0.1687, 0.8346, 0.0001], ["Ga", 0.9991, 0.9951, 0.0001], ["Ga", 0.1668, 0.3329, 0.0014], ["Ga", 0.3371, 0.6676, 0.0026], ["Ga", 0.3321, 0.165, 0.9977], ["Ga", 0.5001, 0.5005, 0.0003], ["Ga", 0.6669, 0.8349, 0.0003], ["Ga", 0.5021, 0.0011, 0.9987], ["Ga", 0.6704, 0.3276, 0.9995], ["Ga", 0.8331, 0.6663, 0.9976], ["Ga", 0.8334, 0.1629, 0.0004], ["N", 0.1676, 0.6671, 0.0144], ["N", 0.3345, 0.0016, 0.013], ["N", 0.1663, 0.1658, 0.0135], ["N", 0.3327, 0.4981, 0.0146], ["N", 0.5011, 0.8351, 0.0144], ["N", 0.5022, 0.3318, 0.0116], ["N", 0.6679, 0.666, 0.0135], ["N", 0.8355, 0.9983, 0.0141], ["N", 0.6678, 0.1633, 0.0145], ["N", 0.8322, 0.5004, 0.0138], ["N", 0.9995, 0.8283, 0.0134], ["N", 0.9997, 0.3325, 0.014], ["Ga", 0.1683, 0.6688, 0.056], ["Ga", 0.3343, 0.001, 0.0542], ["Ga", 0.167, 0.1658, 0.0545], ["Ga", 0.3337, 0.4996, 0.0554], ["Ga", 0.5014, 0.8349, 0.055], ["Ga", 0.4998, 0.3325, 0.0538], ["Ga", 0.6672, 0.667, 0.0544], ["Ga", 0.8337, 0.9993, 0.0548], ["Ga", 0.6664, 0.1658, 0.0548], ["Ga", 0.8309, 0.5004, 0.0554], ["Ga", 0.9995, 0.8323, 0.0544], ["Ga", 0.9997, 0.3312, 0.0558], ["N", 0.0, 0.5, 0.0683], ["N", 0.1667, 0.8333, 0.0683], ["N", 0.0, 0.0, 0.0683], ["N", 0.1667, 0.3333, 0.0683], ["N", 0.3333, 0.6667, 0.0683], ["N", 0.3333, 0.1667, 0.0683], ["N", 0.5, 0.5, 0.0683], ["N", 0.6667, 0.8333, 0.0683], ["N", 0.5, 0.0, 0.0683], ["N", 0.6667, 0.3333, 0.0683], ["N", 0.8333, 0.6667, 0.0683], ["N", 0.8333, 0.1667, 0.0683], ["Ga", 0.0, 0.5, 0.1097], ["Ga", 0.1667, 0.8333, 0.1097], ["Ga", 0.0, 0.0, 0.1097], ["Ga", 0.1667, 0.3333, 0.1097], ["Ga", 0.3333, 0.6667, 0.1097], ["Ga", 0.3333, 0.1667, 0.1097], ["Ga", 0.5, 0.5, 0.1097], ["Ga", 0.6667, 0.8333, 0.1097], ["Ga", 0.5, 0.0, 0.1097], ["Ga", 0.6667, 0.3333, 0.1097], ["Ga", 0.8333, 0.6667, 0.1097], ["Ga", 0.8333, 0.1667, 0.1097], ["N", 0.1667, 0.6667, 0.1232], ["N", 0.3333, 1.0, 0.1232], ["N", 0.1667, 0.1667, 0.1232], ["N", 0.3333, 0.5, 0.1232], ["N", 0.5, 0.8333, 0.1232], ["N", 0.5, 0.3333, 0.1232], ["N", 0.6667, 0.6667, 0.1232], ["N", 0.8333, 1.0, 0.1232], ["N", 0.6667, 0.1667, 0.1232], ["N", 0.8333, 0.5, 0.1232], ["N", 0.0, 0.8333, 0.1232], ["N", 1.0, 0.3333, 0.1232], ["Ga", 0.1667, 0.6667, 0.1645], ["Ga", 0.3333, 1.0, 0.1645], ["Ga", 0.1667, 0.1667, 0.1645], ["Ga", 0.3333, 0.5, 0.1645], ["Ga", 0.5, 0.8333, 0.1645], ["Ga", 0.5, 0.3333, 0.1645], ["Ga", 0.6667, 0.6667, 0.1645], ["Ga", 0.8333, 1.0, 0.1645], ["Ga", 0.6667, 0.1667, 0.1645], ["Ga", 0.8333, 0.5, 0.1645], ["Ga", 0.0, 0.8333, 0.1645], ["Ga", 1.0, 0.3333, 0.1645], ["N", 0.0, 0.5, 0.178], ["N", 0.1667, 0.8333, 0.178], ["N", 0.0, 0.0, 0.178], ["N", 0.1667, 0.3333, 0.178], ["N", 0.3333, 0.6667, 0.178], ["N", 0.3333, 0.1667, 0.178], ["N", 0.5, 0.5, 0.178], ["N", 0.6667, 0.8333, 0.178], ["N", 0.5, 0.0, 0.178], ["N", 0.6667, 0.3333, 0.178], ["N", 0.8333, 0.6667, 0.178], ["N", 0.8333, 0.1667, 0.178], ["Ga", 0.0, 0.5, 0.2193], ["Ga", 0.1667, 0.8333, 0.2193], ["Ga", 0.0, 0.0, 0.2193], ["Ga", 0.1667, 0.3333, 0.2193], ["Ga", 0.3333, 0.6667, 0.2193], ["Ga", 0.3333, 0.1667, 0.2193], ["Ga", 0.5, 0.5, 0.2193], ["Ga", 0.6667, 0.8333, 0.2193], ["Ga", 0.5, 0.0, 0.2193], ["Ga", 0.6667, 0.3333, 0.2193], ["Ga", 0.8333, 0.6667, 0.2193], ["Ga", 0.8333, 0.1667, 0.2193], ["N", 0.1667, 0.6667, 0.2328], ["N", 0.3333, 1.0, 0.2328], ["N", 0.1667, 0.1667, 0.2328], ["N", 0.3333, 0.5, 0.2328], ["N", 0.5, 0.8333, 0.2328], ["N", 0.5, 0.3333, 0.2328], ["N", 0.6667, 0.6667, 0.2328], ["N", 0.8333, 1.0, 0.2328], ["N", 0.6667, 0.1667, 0.2328], ["N", 0.8333, 0.5, 0.2328], ["N", 0.0, 0.8333, 0.2328], ["N", 1.0, 0.3333, 0.2328], ["H", 0.3333, 1.0, 0.2544], ["H", 0.1667, 0.1667, 0.2544], ["H", 0.3333, 0.5, 0.2544], ["H", 0.5, 0.8333, 0.2544], ["H", 0.6667, 0.6667, 0.2544], ["H", 0.6667, 0.1667, 0.2544], ["H", 0.8333, 0.5, 0.2544], ["H", 0.0, 0.8333, 0.2544], ["H", 1.0, 0.3333, 0.2544], ["O", 0.8422, 0.1806, 0.6309], ["O", 0.5076, 0.377, 0.8365], ["O", 0.874, 0.1189, 0.6838], ["Zr", 0.5011, 0.6923, 0.6547], ["O", 0.277, 0.3391, 0.9124], ["N", 0.2359, 0.2928, 0.8359], ["Zr", 0.6469, 0.2885, 0.7113], ["Zr", 0.3511, 0.8339, 0.9389], ["O", 0.5914, 0.1139, 0.6859], ["Zr", 0.8076, 0.9224, 0.7083], ["Zr", 0.0308, 0.8611, 0.6515], ["N", 0.8237, 0.651, 0.9575], ["Zr", 0.6955, 0.1121, 0.9367], ["Zr", 0.2899, 0.5586, 0.7106], ["N", 0.5079, 1.0, 0.9592], ["O", 0.0939, 0.474, 0.686], ["O", 0.7125, 0.196, 0.8002], ["Zr", 0.6681, 0.6844, 0.9394], ["Zr", 0.171, 0.659, 0.6552], ["Zr", 0.2836, 0.7292, 0.8264], ["N", 0.7471, 0.786, 0.7436], ["O", 0.0041, 0.722, 0.742], ["O", 0.2586, 0.0034, 0.6753], ["Y", 0.9735, 0.0009, 0.7787], ["O", 0.5365, 0.6034, 0.7909], ["Zr", 0.3121, 0.1546, 0.8336], ["O", 0.1831, 0.8251, 0.9612], ["N", 0.0481, 0.7075, 0.6829], ["O", 0.4183, 0.708, 0.742], ["O", 0.387, 0.168, 0.875], ["O", 0.4878, 0.242, 0.7404], ["Zr", 0.8071, 0.2517, 0.8731], ["O", 0.1653, 0.3341, 0.6302], ["Y", 0.054, 0.8255, 0.8259], ["O", 0.2389, 0.5292, 0.82], ["O", 0.1648, 0.7419, 0.7954], ["O", 0.2512, 0.8762, 0.9052], ["O", 0.422, 0.5303, 0.6874], ["O", 0.514, 0.0115, 0.6324], ["O", 0.8119, 0.4065, 0.6835], ["O", 0.494, 0.6182, 0.9124], ["O", 0.667, 0.8315, 0.9618], ["O", 0.821, 0.1048, 0.9009], ["O", 0.1156, 0.6859, 0.851], ["O", 0.7635, 0.5057, 0.7271], ["Zr", 0.8951, 0.9888, 0.8787], ["Zr", 0.8148, 0.6475, 0.7594], ["Y", 0.4608, 0.4009, 0.8863], ["O", 0.4699, 0.5872, 0.8591], ["O", 0.6082, 0.1143, 0.8576], ["O", 0.4866, 0.5261, 0.9619], ["Zr", 0.0713, 0.3154, 0.831], ["O", 0.3354, 0.6657, 0.6298], ["Y", 0.3482, 0.3475, 0.6565], ["O", 0.5179, 0.3121, 0.6794], ["O", 0.1675, 0.3394, 0.9618], ["O", 0.7934, 0.3956, 0.8477], ["O", 0.3072, 0.1674, 0.9591], ["O", 0.1455, 0.5958, 0.7361], ["O", 0.7914, 0.2747, 0.7379], ["O", 0.8465, 0.1542, 0.9622], ["Zr", 0.8238, 0.1809, 0.769], ["Zr", 0.3201, 0.5095, 0.9379], ["O", 0.0166, 0.9652, 0.8499], ["O", 0.8843, 0.1468, 0.8458], ["Zr", 0.4072, 0.993, 0.8765], ["O", 0.5186, 0.9188, 0.9062], ["O", 0.3359, 0.7163, 0.682], ["O", 0.4521, 0.1828, 0.8014], ["O", 0.8642, 0.689, 0.6329], ["Y", 0.1445, 0.8971, 0.7128], ["O", 0.9086, 0.0855, 0.7397], ["Zr", 0.9639, 0.5502, 0.7108], ["O", 0.1526, 0.2614, 0.681], ["Zr", 0.0998, 0.5882, 0.8877], ["O", 0.2094, 0.3788, 0.7364], ["N", 0.9666, 0.6008, 0.9121], ["O", 0.7329, 0.9695, 0.7838], ["Zr", 0.2704, 0.7526, 0.7608], ["N", 0.6581, 0.8614, 0.633], ["O", 0.753, 0.8149, 0.9034], ["Y", 0.0337, 0.824, 0.9312], ["O", 0.0231, 0.4845, 0.6329], ["O", 0.3151, 0.9383, 0.7461], ["O", 0.4416, 0.832, 0.8543], ["O", 0.9719, 0.9187, 0.6923], ["O", 0.326, 0.6665, 0.9638], ["Zr", 0.6638, 0.3441, 0.8161], ["O", 0.2909, 0.9502, 0.8402], ["Zr", 0.5845, 0.7673, 0.7678], ["Zr", 0.4499, 0.1219, 0.6565], ["O", 0.2659, 0.6288, 0.9115], ["O", 0.6337, 0.855, 0.6873], ["O", 0.1771, 0.0439, 0.7985], ["O", 0.0521, 0.0206, 0.9076], ["O", 0.6411, 0.3043, 0.6302], ["O", 0.0181, 0.9863, 0.9618], ["Zr", 0.1006, 0.203, 0.7195], ["O", 0.7184, 0.3196, 0.9627], ["O", 0.7251, 0.2754, 0.9096], ["O", 0.0013, 0.2314, 0.7908], ["O", 0.3467, 0.1835, 0.6296], ["N", 0.5265, 0.5336, 0.6349], ["Zr", 0.3425, 0.1145, 0.7648], ["O", 0.9068, 0.7944, 0.7925], ["O", 0.1599, 0.0799, 0.7418], ["O", 0.0206, 0.0021, 0.63], ["O", 0.6376, 0.4904, 0.9131], ["O", 0.7494, 0.4945, 0.7894], ["O", 0.7061, 0.8765, 0.854], ["Y", 0.7072, 0.4849, 0.6534], ["Zr", 0.1526, 0.165, 0.9396], ["Zr", 0.0114, 0.3031, 0.6566], ["O", 0.4381, 0.8153, 0.7939], ["Zr", 0.7827, 0.4689, 0.9319], ["O", 0.0304, 0.3952, 0.8692], ["Zr", 0.4116, 0.4904, 0.8236], ["Zr", 0.6894, 0.0268, 0.6569], ["O", 0.1644, 0.8128, 0.6299], ["Zr", 0.5578, 0.776, 0.8833], ["Y", 0.6415, 0.9897, 0.8257]]}, "structure_after_r2scan": {"lattice_angstrom": [[9.567, 5.524, 0.0], [-9.567, 5.524, 0.0], [0.0, 0.0, 47.37]], "sites_fractional": [["Ga", 0.0004, 0.4975, 0.593], ["Ga", 0.1683, 0.833, 0.5904], ["Ga", 0.0028, 0.0049, 0.5913], ["Ga", 0.1685, 0.3362, 0.5909], ["Ga", 0.3344, 0.667, 0.5905], ["Ga", 0.3354, 0.1721, 0.5909], ["Ga", 0.5059, 0.5082, 0.595], ["Ga", 0.6678, 0.8385, 0.5945], ["Ga", 0.5012, 0.9995, 0.5925], ["Ga", 0.6617, 0.3284, 0.5919], ["Ga", 0.8367, 0.6731, 0.5925], ["Ga", 0.8339, 0.1679, 0.5912], ["N", 0.1651, 0.6643, 0.5784], ["N", 0.3353, 0.0023, 0.5791], ["N", 0.1685, 0.1701, 0.5779], ["N", 0.3369, 0.5015, 0.5786], ["N", 0.4999, 0.835, 0.5783], ["N", 0.5017, 0.3399, 0.5784], ["N", 0.6711, 0.6735, 0.5794], ["N", 0.8347, 0.0021, 0.5788], ["N", 0.6666, 0.1653, 0.5783], ["N", 0.8337, 0.5007, 0.5805], ["N", 0.0029, 0.8362, 0.5782], ["N", 0.0002, 0.3339, 0.5782], ["Ga", 0.1663, 0.6658, 0.5373], ["Ga", 0.3342, 0.0006, 0.5376], ["Ga", 0.1669, 0.1671, 0.5371], ["Ga", 0.3347, 0.5, 0.5376], ["Ga", 0.5007, 0.834, 0.5376], ["Ga", 0.5005, 0.3353, 0.5377], ["Ga", 0.6668, 0.6676, 0.5383], ["Ga", 0.8328, 0.9995, 0.5377], ["Ga", 0.6665, 0.1664, 0.5374], ["Ga", 0.8335, 0.5003, 0.5383], ["Ga", 0.9998, 0.8334, 0.5373], ["Ga", 0.0, 0.3335, 0.5373], ["N", 0.0, 0.5, 0.524], ["N", 0.1667, 0.8333, 0.524], ["N", 0.0, 0.0, 0.524], ["N", 0.1667, 0.3333, 0.524], ["N", 0.3333, 0.6667, 0.524], ["N", 0.3333, 0.1667, 0.524], ["N", 0.5, 0.5, 0.524], ["N", 0.6667, 0.8333, 0.524], ["N", 0.5, 0.0, 0.524], ["N", 0.6667, 0.3333, 0.524], ["N", 0.8333, 0.6667, 0.524], ["N", 0.8333, 0.1667, 0.524], ["Ga", 0.0, 0.5, 0.4827], ["Ga", 0.1667, 0.8333, 0.4827], ["Ga", 0.0, 0.0, 0.4827], ["Ga", 0.1667, 0.3333, 0.4827], ["Ga", 0.3333, 0.6667, 0.4827], ["Ga", 0.3333, 0.1667, 0.4827], ["Ga", 0.5, 0.5, 0.4827], ["Ga", 0.6667, 0.8333, 0.4827], ["Ga", 0.5, 0.0, 0.4827], ["Ga", 0.6667, 0.3333, 0.4827], ["Ga", 0.8333, 0.6667, 0.4827], ["Ga", 0.8333, 0.1667, 0.4827], ["N", 0.1667, 0.6667, 0.4691], ["N", 0.3333, 1.0, 0.4691], ["N", 0.1667, 0.1667, 0.4691], ["N", 0.3333, 0.5, 0.4691], ["N", 0.5, 0.8333, 0.4691], ["N", 0.5, 0.3333, 0.4691], ["N", 0.6667, 0.6667, 0.4691], ["N", 0.8333, 1.0, 0.4691], ["N", 0.6667, 0.1667, 0.4691], ["N", 0.8333, 0.5, 0.4691], ["N", 0.0, 0.8333, 0.4691], ["N", 1.0, 0.3333, 0.4691], ["Ga", 0.1667, 0.6667, 0.4278], ["Ga", 0.3333, 1.0, 0.4278], ["Ga", 0.1667, 0.1667, 0.4278], ["Ga", 0.3333, 0.5, 0.4278], ["Ga", 0.5, 0.8333, 0.4278], ["Ga", 0.5, 0.3333, 0.4278], ["Ga", 0.6667, 0.6667, 0.4278], ["Ga", 0.8333, 1.0, 0.4278], ["Ga", 0.6667, 0.1667, 0.4278], ["Ga", 0.8333, 0.5, 0.4278], ["Ga", 0.0, 0.8333, 0.4278], ["Ga", 1.0, 0.3333, 0.4278], ["N", 0.0, 0.5, 0.4143], ["N", 0.1667, 0.8333, 0.4143], ["N", 0.0, 0.0, 0.4143], ["N", 0.1667, 0.3333, 0.4143], ["N", 0.3333, 0.6667, 0.4143], ["N", 0.3333, 0.1667, 0.4143], ["N", 0.5, 0.5, 0.4143], ["N", 0.6667, 0.8333, 0.4143], ["N", 0.5, 0.0, 0.4143], ["N", 0.6667, 0.3333, 0.4143], ["N", 0.8333, 0.6667, 0.4143], ["N", 0.8333, 0.1667, 0.4143], ["Ga", 0.0, 0.5, 0.373], ["Ga", 0.1667, 0.8333, 0.373], ["Ga", 0.0, 0.0, 0.373], ["Ga", 0.1667, 0.3333, 0.373], ["Ga", 0.3333, 0.6667, 0.373], ["Ga", 0.3333, 0.1667, 0.373], ["Ga", 0.5, 0.5, 0.373], ["Ga", 0.6667, 0.8333, 0.373], ["Ga", 0.5, 0.0, 0.373], ["Ga", 0.6667, 0.3333, 0.373], ["Ga", 0.8333, 0.6667, 0.373], ["Ga", 0.8333, 0.1667, 0.373], ["N", 0.1667, 0.6667, 0.3595], ["N", 0.3333, 1.0, 0.3595], ["N", 0.1667, 0.1667, 0.3595], ["N", 0.3333, 0.5, 0.3595], ["N", 0.5, 0.8333, 0.3595], ["N", 0.5, 0.3333, 0.3595], ["N", 0.6667, 0.6667, 0.3595], ["N", 0.8333, 1.0, 0.3595], ["N", 0.6667, 0.1667, 0.3595], ["N", 0.8333, 0.5, 0.3595], ["N", 0.0, 0.8333, 0.3595], ["N", 1.0, 0.3333, 0.3595], ["H", 0.3333, 1.0, 0.338], ["H", 0.1667, 0.1667, 0.338], ["H", 0.3333, 0.5, 0.338], ["H", 0.5, 0.8333, 0.338], ["H", 0.6667, 0.6667, 0.338], ["H", 0.6667, 0.1667, 0.338], ["H", 0.8333, 0.5, 0.338], ["H", 0.0, 0.8333, 0.338], ["H", 1.0, 0.3333, 0.338], ["Ga", 0.9985, 0.4996, 0.0075], ["Ga", 0.1673, 0.8344, 0.0001], ["Ga", 0.9982, 0.9948, 0.0001], ["Ga", 0.1651, 0.332, 0.0013], ["Ga", 0.3357, 0.6672, 0.0025], ["Ga", 0.3306, 0.1646, 0.9973], ["Ga", 0.4986, 0.5003, 0.0002], ["Ga", 0.6657, 0.8345, 0.0002], ["Ga", 0.4999, 0.0001, 0.9985], ["Ga", 0.669, 0.3268, 0.9996], ["Ga", 0.8312, 0.6656, 0.9974], ["Ga", 0.8317, 0.1621, 0.0002], ["N", 0.1666, 0.6669, 0.0144], ["N", 0.333, 0.0015, 0.0129], ["N", 0.1657, 0.1656, 0.0134], ["N", 0.3313, 0.4977, 0.0144], ["N", 0.5, 0.8344, 0.0143], ["N", 0.5008, 0.3314, 0.0115], ["N", 0.6665, 0.6658, 0.0135], ["N", 0.8345, 0.9979, 0.014], ["N", 0.6664, 0.1623, 0.0143], ["N", 0.8311, 0.4998, 0.0137], ["N", 0.9983, 0.8279, 0.0133], ["N", 0.9983, 0.3318, 0.0139], ["Ga", 0.1682, 0.6688, 0.0559], ["Ga", 0.3341, 0.0011, 0.0541], ["Ga", 0.1669, 0.1658, 0.0544], ["Ga", 0.3335, 0.4996, 0.0553], ["Ga", 0.5013, 0.8349, 0.0549], ["Ga", 0.4995, 0.3324, 0.0537], ["Ga", 0.667, 0.667, 0.0543], ["Ga", 0.8335, 0.9993, 0.0547], ["Ga", 0.6661, 0.1654, 0.0548], ["Ga", 0.8307, 0.5005, 0.0552], ["Ga", 0.9993, 0.8323, 0.0543], ["Ga", 0.9995, 0.3311, 0.0557], ["N", 0.0, 0.5, 0.0683], ["N", 0.1667, 0.8333, 0.0683], ["N", 0.0, 0.0, 0.0683], ["N", 0.1667, 0.3333, 0.0683], ["N", 0.3333, 0.6667, 0.0683], ["N", 0.3333, 0.1667, 0.0683], ["N", 0.5, 0.5, 0.0683], ["N", 0.6667, 0.8333, 0.0683], ["N", 0.5, 0.0, 0.0683], ["N", 0.6667, 0.3333, 0.0683], ["N", 0.8333, 0.6667, 0.0683], ["N", 0.8333, 0.1667, 0.0683], ["Ga", 0.0, 0.5, 0.1097], ["Ga", 0.1667, 0.8333, 0.1097], ["Ga", 0.0, 0.0, 0.1097], ["Ga", 0.1667, 0.3333, 0.1097], ["Ga", 0.3333, 0.6667, 0.1097], ["Ga", 0.3333, 0.1667, 0.1097], ["Ga", 0.5, 0.5, 0.1097], ["Ga", 0.6667, 0.8333, 0.1097], ["Ga", 0.5, 0.0, 0.1097], ["Ga", 0.6667, 0.3333, 0.1097], ["Ga", 0.8333, 0.6667, 0.1097], ["Ga", 0.8333, 0.1667, 0.1097], ["N", 0.1667, 0.6667, 0.1232], ["N", 0.3333, 1.0, 0.1232], ["N", 0.1667, 0.1667, 0.1232], ["N", 0.3333, 0.5, 0.1232], ["N", 0.5, 0.8333, 0.1232], ["N", 0.5, 0.3333, 0.1232], ["N", 0.6667, 0.6667, 0.1232], ["N", 0.8333, 1.0, 0.1232], ["N", 0.6667, 0.1667, 0.1232], ["N", 0.8333, 0.5, 0.1232], ["N", 0.0, 0.8333, 0.1232], ["N", 1.0, 0.3333, 0.1232], ["Ga", 0.1667, 0.6667, 0.1645], ["Ga", 0.3333, 1.0, 0.1645], ["Ga", 0.1667, 0.1667, 0.1645], ["Ga", 0.3333, 0.5, 0.1645], ["Ga", 0.5, 0.8333, 0.1645], ["Ga", 0.5, 0.3333, 0.1645], ["Ga", 0.6667, 0.6667, 0.1645], ["Ga", 0.8333, 1.0, 0.1645], ["Ga", 0.6667, 0.1667, 0.1645], ["Ga", 0.8333, 0.5, 0.1645], ["Ga", 0.0, 0.8333, 0.1645], ["Ga", 1.0, 0.3333, 0.1645], ["N", 0.0, 0.5, 0.178], ["N", 0.1667, 0.8333, 0.178], ["N", 0.0, 0.0, 0.178], ["N", 0.1667, 0.3333, 0.178], ["N", 0.3333, 0.6667, 0.178], ["N", 0.3333, 0.1667, 0.178], ["N", 0.5, 0.5, 0.178], ["N", 0.6667, 0.8333, 0.178], ["N", 0.5, 0.0, 0.178], ["N", 0.6667, 0.3333, 0.178], ["N", 0.8333, 0.6667, 0.178], ["N", 0.8333, 0.1667, 0.178], ["Ga", 0.0, 0.5, 0.2193], ["Ga", 0.1667, 0.8333, 0.2193], ["Ga", 0.0, 0.0, 0.2193], ["Ga", 0.1667, 0.3333, 0.2193], ["Ga", 0.3333, 0.6667, 0.2193], ["Ga", 0.3333, 0.1667, 0.2193], ["Ga", 0.5, 0.5, 0.2193], ["Ga", 0.6667, 0.8333, 0.2193], ["Ga", 0.5, 0.0, 0.2193], ["Ga", 0.6667, 0.3333, 0.2193], ["Ga", 0.8333, 0.6667, 0.2193], ["Ga", 0.8333, 0.1667, 0.2193], ["N", 0.1667, 0.6667, 0.2328], ["N", 0.3333, 1.0, 0.2328], ["N", 0.1667, 0.1667, 0.2328], ["N", 0.3333, 0.5, 0.2328], ["N", 0.5, 0.8333, 0.2328], ["N", 0.5, 0.3333, 0.2328], ["N", 0.6667, 0.6667, 0.2328], ["N", 0.8333, 1.0, 0.2328], ["N", 0.6667, 0.1667, 0.2328], ["N", 0.8333, 0.5, 0.2328], ["N", 0.0, 0.8333, 0.2328], ["N", 1.0, 0.3333, 0.2328], ["H", 0.3333, 1.0, 0.2544], ["H", 0.1667, 0.1667, 0.2544], ["H", 0.3333, 0.5, 0.2544], ["H", 0.5, 0.8333, 0.2544], ["H", 0.6667, 0.6667, 0.2544], ["H", 0.6667, 0.1667, 0.2544], ["H", 0.8333, 0.5, 0.2544], ["H", 0.0, 0.8333, 0.2544], ["H", 1.0, 0.3333, 0.2544], ["O", 0.8378, 0.178, 0.631], ["O", 0.4929, 0.3726, 0.8371], ["O", 0.8702, 0.1207, 0.6847], ["Zr", 0.4919, 0.6908, 0.6547], ["O", 0.2722, 0.3367, 0.9123], ["N", 0.2201, 0.288, 0.8342], ["Zr", 0.6374, 0.2864, 0.7114], ["Zr", 0.3434, 0.8294, 0.9388], ["O", 0.5836, 0.1115, 0.6856], ["Zr", 0.7939, 0.9164, 0.7089], ["Zr", 0.0212, 0.8584, 0.6516], ["N", 0.8191, 0.6504, 0.9573], ["Zr", 0.6898, 0.112, 0.9369], ["Zr", 0.2789, 0.557, 0.7107], ["N", 0.502, 0.996, 0.9589], ["O", 0.0851, 0.4734, 0.6857], ["O", 0.6906, 0.1876, 0.7998], ["Zr", 0.6629, 0.683, 0.9392], ["Zr", 0.1625, 0.6574, 0.6552], ["Zr", 0.2701, 0.7293, 0.8265], ["N", 0.7262, 0.7753, 0.7428], ["O", 0.9859, 0.7184, 0.741], ["O", 0.2474, 0.9996, 0.6751], ["Y", 0.9612, 0.0014, 0.7798], ["O", 0.5226, 0.5963, 0.7911], ["Zr", 0.2963, 0.1498, 0.8337], ["O", 0.178, 0.8233, 0.9612], ["N", 0.0361, 0.7041, 0.6824], ["O", 0.4066, 0.7036, 0.7425], ["O", 0.3732, 0.1623, 0.8749], ["O", 0.476, 0.2356, 0.7399], ["Zr", 0.7971, 0.2515, 0.873], ["O", 0.1617, 0.3342, 0.6301], ["Y", 0.0397, 0.8215, 0.8252], ["O", 0.2283, 0.5293, 0.8206], ["O", 0.152, 0.7392, 0.795], ["O", 0.2384, 0.8639, 0.9045], ["O", 0.412, 0.5295, 0.6877], ["O", 0.5095, 0.0125, 0.6322], ["O", 0.8024, 0.4039, 0.6834], ["O", 0.4882, 0.6146, 0.9125], ["O", 0.6635, 0.8301, 0.9617], ["O", 0.8117, 0.1036, 0.9009], ["O", 0.1002, 0.6827, 0.8506], ["O", 0.7488, 0.5013, 0.7264], ["Zr", 0.885, 0.9881, 0.8788], ["Zr", 0.7987, 0.6422, 0.7591], ["Y", 0.4564, 0.3987, 0.8861], ["O", 0.4608, 0.5832, 0.8595], ["O", 0.5961, 0.1105, 0.858], ["O", 0.4831, 0.5239, 0.9618], ["Zr", 0.0588, 0.3179, 0.8309], ["O", 0.3289, 0.666, 0.6296], ["Y", 0.3413, 0.3448, 0.6573], ["O", 0.509, 0.3086, 0.6792], ["O", 0.1625, 0.3367, 0.9618], ["O", 0.7778, 0.389, 0.847], ["O", 0.3044, 0.1666, 0.9587], ["O", 0.137, 0.6015, 0.7353], ["O", 0.7832, 0.2726, 0.7374], ["O", 0.8414, 0.1531, 0.962], ["Zr", 0.8075, 0.1764, 0.7693], ["Zr", 0.3151, 0.5065, 0.9379], ["O", 0.0053, 0.9647, 0.8492], ["O", 0.8732, 0.1468, 0.8459], ["Zr", 0.3961, 0.9895, 0.8764], ["O", 0.5083, 0.9162, 0.906], ["O", 0.3258, 0.7146, 0.6821], ["O", 0.4347, 0.1835, 0.8009], ["O", 0.8561, 0.6874, 0.6324], ["Y", 0.1308, 0.8945, 0.7128], ["O", 0.8897, 0.077, 0.7405], ["Zr", 0.9517, 0.5484, 0.7108], ["O", 0.1446, 0.2595, 0.6809], ["Zr", 0.0961, 0.5929, 0.8879], ["O", 0.1872, 0.375, 0.7357], ["N", 0.9617, 0.5982, 0.913], ["O", 0.7203, 0.9647, 0.7844], ["Zr", 0.2621, 0.7534, 0.7609], ["N", 0.6518, 0.8594, 0.6333], ["O", 0.7444, 0.8123, 0.903], ["Y", 0.0268, 0.8222, 0.9314], ["O", 0.0187, 0.4832, 0.6325], ["O", 0.2994, 0.9365, 0.7463], ["O", 0.4291, 0.827, 0.8546], ["O", 0.9565, 0.9119, 0.6918], ["O", 0.3222, 0.6647, 0.9638], ["Zr", 0.6473, 0.3389, 0.8156], ["O", 0.2812, 0.9459, 0.8396], ["Zr", 0.5708, 0.7622, 0.7687], ["Zr", 0.4402, 0.1177, 0.6568], ["O", 0.2617, 0.6248, 0.9113], ["O", 0.6242, 0.8567, 0.6871], ["O", 0.1624, 0.0374, 0.7982], ["O", 0.0428, 0.0189, 0.9075], ["O", 0.6368, 0.3065, 0.63], ["O", 0.0155, 0.9858, 0.9619], ["Zr", 0.0778, 0.1992, 0.7187], ["O", 0.7133, 0.3169, 0.9627], ["O", 0.7155, 0.2741, 0.9095], ["O", 0.9852, 0.2345, 0.791], ["O", 0.3417, 0.1826, 0.6296], ["N", 0.5176, 0.5321, 0.6351], ["Zr", 0.3262, 0.114, 0.7643], ["O", 0.8927, 0.7924, 0.7919], ["O", 0.1445, 0.0811, 0.7413], ["O", 0.0153, 0.0011, 0.6297], ["O", 0.6361, 0.4928, 0.9123], ["O", 0.7373, 0.4885, 0.7889], ["O", 0.6951, 0.8752, 0.8543], ["Y", 0.7008, 0.4845, 0.6538], ["Zr", 0.1484, 0.1634, 0.9394], ["Zr", 0.0072, 0.3027, 0.6564], ["O", 0.4271, 0.8152, 0.7942], ["Zr", 0.7761, 0.4668, 0.932], ["O", 0.0192, 0.3977, 0.8695], ["Zr", 0.3988, 0.4871, 0.8239], ["Zr", 0.6838, 0.0276, 0.657], ["O", 0.157, 0.811, 0.6298], ["Zr", 0.5467, 0.7718, 0.8834], ["Y", 0.6282, 0.9862, 0.826]]}, "definitions": "The barrier for holes is the channel's valence edge less the insulator's, and that for electrons is the insulator's conduction edge less the channel's. By our own rule, the glass's valence edge passes over one filled level for every 20 anions, which in oxides usually puts it 0.2 to 0.7 eV under the highest, and with nitrogen can put it further. Its conduction edge passes over up to as many empty levels that are spread over fewer than ten atoms.", "run_times": ["r²SCAN and HSE06 on the channel's crystal (4 atoms): 11 s on 16 vCPUs (Intel Xeon).", "melt, quench and vibrations of the glass with PET-MAD, 6 runs (98 atoms): 2,125 to 4,148 s each on 4 vCPUs (AMD EPYC).", "r²SCAN relaxation of the glass in the DFT code, 6 runs (98 atoms): 139 to 574 s each on 16 vCPUs (Intel Xeon).", "levels of the glass in the DFT code, once with HSE06 and twice with dielectric-dependent PBE0, 6 runs (98 atoms): 274 to 1,052 s each on 16 vCPUs (Intel Xeon).", "melt and quench of the insulator on the channel with PET-MAD, 10 runs (289 atoms): 1,428 to 4,522 s each on 16 vCPUs (AMD EPYC).", "r²SCAN relaxation of the stack in the DFT code, 10 runs (379 atoms): 509 to 1,255 s each on 16 vCPUs (Intel Xeon)."]}